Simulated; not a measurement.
{"formula": "Ga2O3", "space_group": "P6_3/mmc", "property": "effective masses", "method": {"name": "r²SCAN without spin–orbit coupling or phonons, as the bare bands' conductivity masses, averaged over each edge's carriers at 300 K", "program": "The DFT code and BoltzTraP2 26.3.1", "known_error": "In our tests against HSE06 with spin–orbit coupling, r²SCAN's mean masses were 8% off for the electrons of 12 semiconductors and 13% off for the holes of nine, which were mostly too light."}, "notes": ["A carrier's mass is the harmonic mean over directions.", "The distance to the next band is the least at one k-point, among the states within 0.1 eV of the edge.", "The remaining notes are on the crystal's structure and ground state.", "The gap in r²SCAN is typically 20 to 30% too narrow, by our tests."], "caution": "The crystal's structure or ground state is in some doubt; see the notes after the results.", "structure": {"cell": {"a": 3.144, "c": 11.899}, "sites": [["Ga", "2a", 0, 0, 0], ["Ga", "2c", "1/3", "2/3", 0.25], ["O", "2b", 0, 0, 0.25], ["O", "4f", "1/3", "2/3", 0.0808]], "relaxed_in": "r²SCAN", "starting_structure": "a calculated one from the Alexandria database"}, "values": {"electron_mass_mₑ": 0.25, "electron_masses_by_direction_mₑ": {"in the ab plane": 0.25, "along c": 0.26}, "electron_density_of_states_mass_mₑ": 0.25, "effective_density_of_conduction_states_at_300_K_per_cm3": 3.1e+18, "conduction_bottom_at": "Γ", "distance_to_the_next_conduction_band_eV": 1.69, "hole_mass_mₑ": 1.3, "hole_masses_by_direction_mₑ": {"in the ab plane": 4.8, "along c": 0.54}, "hole_density_of_states_mass_mₑ": 1.8, "effective_density_of_valence_states_at_300_K_per_cm3": 6.1e+19, "valence_top_at": "Γ", "distance_to_the_next_valence_band_eV": 0.27}, "measured": ["Measured on Ga2O3 (β, C2/m): electron mass 0.284 m_e (single crystal, 300 K, isotropic, no detectable anisotropy, n-type, optical Hall effect).", "Measured on Ga2O3 (beta, monoclinic, C2/m): electron mass 0.28 m_e.", "Measured on Ga2O3 (β, C2/m): electron mass 0.28 m_e (isotropic average, n-type, optical Hall effect).", "Measured on Ga2O3 (β, C2/m): electron mass 0.28 m_e (single crystal, approximate)."], "ground_state": {"method": "r²SCAN", "program": "dft", "energy_above_hull_meV_per_atom": 82, "magnetic_order": "none"}, "notes_on_the_results": {"notes": ["The remaining notes are on the crystal's structure and ground state.", "The crystal lies 82 meV per atom above another structure of this formula, a measured one (COD 2004987) in space group C2/m."]}, "run_times": {"this_property": ["r²SCAN single point with band energies, 4 runs (10 atoms, 98 k-points): from 6 s (bands at 3 k-points) to 12 s (bands at 194 k-points) on 4 vCPUs (AMD EPYC), summing to 35 s.", "r²SCAN single point with band energies, 2 runs (10 atoms, 98 k-points, bands at 320 k-points): 5 to 10 s each on 16 vCPUs (AMD EPYC).", "BoltzTraP2, band interpolation and Boltzmann transport (10 atoms, 5 bands, 328 irreducible k-points): 93 s on 4 vCPUs (AMD EPYC).", "Together these used 13 vCPU-minutes."]}}